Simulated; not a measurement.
{"formula": "Cu3O2(AsF6)", "space_group": "C2/m", "property": "magnetic moments under pressure", "method": {"name": "r²SCAN+rVV10, from cells of slightly less and more volume with the shape and atoms relaxed, at 0 K", "program": "dft", "known_error": "In our tests of r²SCAN on three strongly magnetic metals, the net moment's fall with pressure was within 12% of the measured one in two of them, but three times too small in YFe₂, and in 29 crystals whose d ln m/d ln V was 1 or more, another meta-GGA found no magnetic order in half, and typically differed by a factor of two in the rest."}, "notes": ["Its molecules, chains or layers are only weakly bound to one another, so the modulus, and any slope per GPa, is rough.", "The remaining notes are on the crystal's structure and ground state.", "r²SCAN binds monovalent Cu in oxides too weakly against divalent Cu and the metal, by about 0.1 eV for each Cu atom in our test against measurement. So it makes Cu₂O unstable against CuO and Cu, though the real one is stable.", "Without a U, r²SCAN+rVV10 can turn an insulating oxide or halide with moments into a metal.", "r²SCAN+rVV10 can give a metal moments that are too large, or that the real one lacks, and can choose the wrong order."], "caution": "Some of these results are doubtful; see the notes after them.", "structure": {"cell": {"a": 10.561, "b": 6.107, "c": 5.088, "beta": 91.48}, "sites": [["Cu", "2a", 0, 0, 0], ["Cu", "4e", 0.25, 0.25, 0], ["As", "2d", 0, 0.5, 0.5], ["O", "4i", 0.1642, 0, 0.9465], ["F", "4i", 0.4138, 0, 0.1999], ["F", "8j", 0.1001, 0.2985, 0.3813]], "relaxed_in": "r²SCAN+rVV10", "starting_structure": "a calculated one from the Alexandria database"}, "values": {"log_moment_slope_with_log_volume": 0.01, "hydrostatic_bulk_modulus_GPa": 25.4}, "ground_state": {"method": "r²SCAN+rVV10", "program": "dft", "energy_above_hull_meV_per_atom": 166, "magnetic_order": "ferromagnetic", "kind_of_order_is_decided_in_this_method": false}, "notes_on_the_results": {"notes": ["With 2% less and more volume (steps of 0.02 in ln V), and the shape and atoms relaxed, in the same magnetic order, the pressure changes by +0.55 and −0.47 GPa, which is a bulk modulus of 25.4 GPa. Each 1% of volume changes a by 0.06%, b by 0.16% and c by 0.77%, and the angles too.", "The integral of the spin density's size, which is 0.17 μB per atom, changes by −0.03% when squeezed and by +0.01% when stretched, so d ln m/d ln V is 0.01. The net moment doesn't change.", "Its elastic constants didn't settle whether the structure is mechanically stable, and these results are for it with its symmetry kept.", "The remaining notes are on the crystal's structure and ground state.", "The magnetic order is undecided, since the lowest states are too close to rank with confidence."]}, "run_times": {"this_property": ["r²SCAN+rVV10 relaxation in a fixed cell, 9 runs (12 atoms, 576 k-points, spin-polarised): from 28 s (3 steps) to 60 s (4 steps) on 16 vCPUs (AMD EPYC), summing to 7.0 min."]}}